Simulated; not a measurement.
{"material": "amorphous Al₀.₆Zr₀.₄O₁.₇ on Si", "family": "amorphous insulators on silicon, germanium and other cubic channels", "design": {"channel": "Si", "host": "Al", "guest": "Zr", "share": 0.4, "nitrogen": 0}, "what": "one periodic stack of amorphous Al₀.₆Zr₀.₄O₁.₇ and Si(001), with two interfaces", "formula": "Al28Zr19O96Si88", "method": "A stack is periodic, with two abrupt interfaces on Si(001), and has no native oxide, interlayer, hydrogen or fixed charge. The insulator has just enough extra anions to take the electrons of the faces' cut bonds. The insulator was melted and quenched between the faces by the learned potential PET-MAD, with every mass set to 25 u, under restraints that keep the channel whole, its back bonds free of anions, the anions apart and the film unpolarised. Then r²SCAN relaxed it for up to about eight steps at one k-point, with the channel's inner planes held, and lined up the two sides by the potentials at their atoms. The insulator's edges are medians over 6 cells of the glass alone, which PET-MAD quenched and r²SCAN relaxed. They are from PBE0 with 1/ε∞ of exact exchange, in one snapshot of PET-MAD's zero-point and 300 K vibrations. The channel's edges are HSE06's at r²SCAN's lattice, with the valence edge raised as spin–orbit coupling raises r²SCAN's. The code is our DFT code, but for the channel's lattice and spin–orbit shift and the glass's ε∞, which are VASP's.", "check_against_measurements": {"summary": "This method failed its check, against internal photoemission from one group on 12 channels and photoemission from seven groups on silicon. Between channels, a change in the insulator's conduction edge over the channel's valence edge was 0.68 eV off (root mean square), where 0.5 was allowed and predicting no change gives 0.70. A change of insulator was 0.69 eV off for electrons, against 0.64, and 0.87 for holes, against 0.92. Without silica, both were about twice as far off as predicting no change. Against internal photoemission, the conduction edges of insulators other than silica lay 0.5 eV too low on silicon, on average, and 0.5 eV too high on germanium. Barriers for holes were 0.7 eV too high on average, and Al₂O₃'s and HfO₂'s on silicon 0.9 to 2.3 eV too high. Nine of the alloy channels weren't compared, SiGe among them. The channel's gap, which the barrier for electrons subtracts, is unchecked, as are the density, the permittivity and the bonds.", "properties": {}}, "caveats": ["The potential feels no long-range field, and it sets where the ions near the interface end up, and so the interface's dipole. Melting eight pairs again in r²SCAN moved their mean barriers by up to 0.7 eV, and the standard errors leave that out.", "A stack has a gap if r²SCAN gives it over 0.3 eV at its one k-point. The others are averaged in, and the mean is unsound if they are the majority.", "By our own rule, a cell is partly crystallised if its cations' strongest Bragg peak is over half a perfect crystal's. Glassy ones have 0.15 to 0.4 of it, and some lie between.", "The hybrid's gaps of these glasses can miss those of real films by about 2 eV either way. Silica's is 9.9 eV against a measured 8.9 (Afanas'ev and Stesmans, 2000)."], "why_null": "On silicon, melts by this potential put the conduction edges of Al₂O₃, AlN and ZrO₂ 0.9 to 1.7 eV below those from internal photoemission, so such melts' barriers are left null where the cations are mostly Al or mostly Zr.", "against_photoemission": "This very pair wasn't compared. In the check's Al₂O₃ on Si, the insulator's conduction edge over the channel's valence edge is 1.37 eV below the median of 4 series of measurements (whose values span 0.6 eV), and the barrier for holes is 1.87 eV above the median of 6 series of measurements (whose values span 1.0 eV). This design may miss by another amount.", "this_stack": {"electron_barrier_ev": null, "hole_barrier_ev": null, "r2scan_gap_at_one_k_point_ev": 0.876}, "mean_of_all_stacks": {"electron_barrier_ev": null, "hole_barrier_ev": null, "percent_with_a_gap": 100.0}, "partly_crystallised": false, "strongest_bragg_peak_of_the_cations": 0.345, "mean_atom_of_the_channel_faces": {"bonds_to_insulator_anions": 2.0, "bonds_to_insulator_cations": 0.0, "bonds_along_the_face": 0.0, "share_with_under_four_bonds": 0.0}, "largest_force_left_ev_angstrom": 0.068, "quench_ps": 13.8, "structure_from_learned_potential": {"lattice_angstrom": [[10.88, 0.0, 0.0], [0.0, 10.88, 0.0], [0.0, 0.0, 31.107]], "sites_fractional": [["Si", 0.9878, 0.9792, 0.4373], ["Si", 0.2732, 0.2671, 0.4363], ["Si", 0.9843, 0.4687, 0.4394], ["Si", 0.2809, 0.7761, 0.4422], ["Si", 0.4865, 0.9848, 0.438], ["Si", 0.7871, 0.25, 0.4421], ["Si", 0.4785, 0.4749, 0.4334], ["Si", 0.7622, 0.7876, 0.4387], ["Si", 0.1244, 0.3699, 0.3932], ["Si", 0.3781, 0.1236, 0.3936], ["Si", 0.1335, 0.872, 0.3961], ["Si", 0.3735, 0.6265, 0.3947], ["Si", 0.6314, 0.361, 0.3977], ["Si", 0.8855, 0.1225, 0.3927], ["Si", 0.6226, 0.8791, 0.3916], ["Si", 0.8689, 0.6212, 0.4005], ["Si", 0.0026, 0.2493, 0.3485], ["Si", 0.2496, 0.0004, 0.3505], ["Si", 0.9998, 0.7452, 0.3534], ["Si", 0.2471, 0.5025, 0.3505], ["Si", 0.5041, 0.2473, 0.3504], ["Si", 0.7507, 0.0038, 0.3496], ["Si", 0.4996, 0.7483, 0.3498], ["Si", 0.7485, 0.4979, 0.353], ["Si", 0.125, 0.125, 0.306], ["Si", 0.375, 0.375, 0.306], ["Si", 0.125, 0.625, 0.306], ["Si", 0.375, 0.875, 0.306], ["Si", 0.625, 0.125, 0.306], ["Si", 0.875, 0.375, 0.306], ["Si", 0.625, 0.625, 0.306], ["Si", 0.875, 0.875, 0.306], ["Si", 0.0, 0.0, 0.2623], ["Si", 0.25, 0.25, 0.2623], ["Si", 0.0, 0.5, 0.2623], ["Si", 0.25, 0.75, 0.2623], ["Si", 0.5, 0.0, 0.2623], ["Si", 0.75, 0.25, 0.2623], ["Si", 0.5, 0.5, 0.2623], ["Si", 0.75, 0.75, 0.2623], ["Si", 0.125, 0.375, 0.2186], ["Si", 0.375, 0.125, 0.2186], ["Si", 0.125, 0.875, 0.2186], ["Si", 0.375, 0.625, 0.2186], ["Si", 0.625, 0.375, 0.2186], ["Si", 0.875, 0.125, 0.2186], ["Si", 0.625, 0.875, 0.2186], ["Si", 0.875, 0.625, 0.2186], ["Si", 0.0, 0.25, 0.1749], ["Si", 0.25, 0.0, 0.1749], ["Si", 0.0, 0.75, 0.1749], ["Si", 0.25, 0.5, 0.1749], ["Si", 0.5, 0.25, 0.1749], ["Si", 0.75, 0.0, 0.1749], ["Si", 0.5, 0.75, 0.1749], ["Si", 0.75, 0.5, 0.1749], ["Si", 0.125, 0.125, 0.1312], ["Si", 0.375, 0.375, 0.1312], ["Si", 0.125, 0.625, 0.1312], ["Si", 0.375, 0.875, 0.1312], ["Si", 0.625, 0.125, 0.1312], ["Si", 0.875, 0.375, 0.1312], ["Si", 0.625, 0.625, 0.1312], ["Si", 0.875, 0.875, 0.1312], ["Si", 0.9956, 0.0058, 0.0854], ["Si", 0.2467, 0.2546, 0.0854], ["Si", 0.0023, 0.502, 0.0863], ["Si", 0.2483, 0.7511, 0.0888], ["Si", 0.5042, 0.9951, 0.0875], ["Si", 0.7472, 0.2546, 0.0863], ["Si", 0.4976, 0.5027, 0.0854], ["Si", 0.7472, 0.7539, 0.0849], ["Si", 0.129, 0.3867, 0.0383], ["Si", 0.3787, 0.1232, 0.047], ["Si", 0.1243, 0.8742, 0.0455], ["Si", 0.3722, 0.6341, 0.0429], ["Si", 0.6239, 0.3806, 0.0408], ["Si", 0.8732, 0.1372, 0.0399], ["Si", 0.6225, 0.8758, 0.0375], ["Si", 0.8789, 0.6311, 0.0431], ["Si", 0.9722, 0.2948, 0.9958], ["Si", 0.2677, 0.9832, 0.0048], ["Si", 0.0213, 0.7383, 0.998], ["Si", 0.2365, 0.5399, 0.9934], ["Si", 0.5137, 0.2281, 0.0011], ["Si", 0.7265, 0.0306, 0.9963], ["Si", 0.466, 0.7727, 0.9933], ["Si", 0.7653, 0.5001, 0.9985], ["Al", 0.1194, 0.1376, 0.9305], ["O", 0.6513, 0.6348, 0.7046], ["O", 0.5423, 0.5472, 0.4728], ["O", 0.2439, 0.5195, 0.545], ["O", 0.7129, 0.9502, 0.5667], ["O", 0.329, 0.767, 0.7901], ["O", 0.4274, 0.5998, 0.7242], ["O", 0.3624, 0.2355, 0.7288], ["Al", 0.6027, 0.5096, 0.7382], ["O", 0.0095, 0.0411, 0.9047], ["O", 0.5522, 0.5028, 0.8934], ["Zr", 0.498, 0.4103, 0.838], ["O", 0.6045, 0.8854, 0.6838], ["Al", 0.3131, 0.1237, 0.7692], ["O", 0.1215, 0.6337, 0.9832], ["O", 0.8243, 0.5273, 0.884], ["O", 0.7851, 0.9828, 0.9515], ["Al", 0.0393, 0.6006, 0.7366], ["Al", 0.0631, 0.1106, 0.744], ["Al", 0.4896, 0.4023, 0.6514], ["Zr", 0.3739, 0.1417, 0.5885], ["O", 0.3064, 0.5221, 0.9476], ["O", 0.7336, 0.6071, 0.5354], ["O", 0.1118, 0.886, 0.651], ["Al", 0.6888, 0.5899, 0.9043], ["Zr", 0.0346, 0.4498, 0.6618], ["O", 0.022, 0.1075, 0.6063], ["O", 0.4329, 0.5535, 0.6387], ["O", 0.7815, 0.1995, 0.5719], ["O", 0.1931, 0.0503, 0.9675], ["O", 0.8097, 0.7561, 0.5929], ["Zr", 0.3955, 0.6047, 0.5753], ["Al", 0.7732, 0.4101, 0.6653], ["Al", 0.8728, 0.3544, 0.7512], ["Zr", 0.3189, 0.4638, 0.7363], ["Zr", 0.9732, 0.8189, 0.7989], ["O", 0.0868, 0.7284, 0.8352], ["O", 0.9067, 0.1967, 0.7429], ["O", 0.8578, 0.3979, 0.8042], ["Zr", 0.4986, 0.7187, 0.6757], ["O", 0.2394, 0.1939, 0.8973], ["O", 0.8813, 0.8766, 0.4439], ["O", 0.5426, 0.2209, 0.5712], ["Al", 0.6657, 0.338, 0.5768], ["Zr", 0.8859, 0.5875, 0.5807], ["O", 0.2214, 0.4046, 0.6844], ["Al", 0.1378, 0.6178, 0.5134], ["Zr", 0.2092, 0.2853, 0.8381], ["Al", 0.275, 0.2465, 0.6801], ["O", 0.99, 0.4455, 0.7281], ["O", 0.0698, 0.5142, 0.4784], ["O", 0.0286, 0.027, 0.4848], ["O", 0.0174, 0.2436, 0.8547], ["Al", 0.1437, 0.382, 0.5576], ["O", 0.0696, 0.4508, 0.6007], ["Al", 0.8514, 0.3031, 0.5259], ["Al", 0.6257, 0.4997, 0.5159], ["O", 0.8816, 0.3655, 0.4612], ["Al", 0.4216, 0.5884, 0.916], ["O", 0.6493, 0.1426, 0.7122], ["O", 0.6189, 0.1308, 0.9835], ["O", 0.2184, 0.1996, 0.4784], ["O", 0.569, 0.5565, 0.7935], ["O", 0.367, 0.8849, 0.9843], ["O", 0.8897, 0.2975, 0.6552], ["O", 0.7436, 0.1169, 0.8367], ["Al", 0.9134, 0.9234, 0.9264], ["Zr", 0.5066, 0.7424, 0.8147], ["O", 0.3359, 0.428, 0.7998], ["O", 0.0629, 0.6385, 0.6814], ["O", 0.3921, 0.2744, 0.6407], ["O", 0.2903, 0.0442, 0.6378], ["O", 0.3213, 0.7909, 0.6008], ["Zr", 0.9182, 0.0871, 0.847], ["O", 0.6796, 0.35, 0.5174], ["Al", 0.8765, 0.1699, 0.6179], ["O", 0.5229, 0.2358, 0.8759], ["O", 0.9838, 0.0123, 0.7029], ["O", 0.3732, 0.3748, 0.4498], ["Zr", 0.1258, 0.1224, 0.5264], ["O", 0.3453, 0.3856, 0.8753], ["Al", 0.37, 0.8816, 0.5545], ["O", 0.2286, 0.0008, 0.7488], ["O", 0.5674, 0.8178, 0.7589], ["O", 0.7409, 0.414, 0.7225], ["Zr", 0.6392, 0.0941, 0.5345], ["Zr", 0.9392, 0.4204, 0.8571], ["Al", 0.5987, 0.9838, 0.7318], ["O", 0.3805, 0.6425, 0.8607], ["O", 0.7103, 0.5796, 0.9595], ["O", 0.9087, 0.6788, 0.7559], ["O", 0.8651, 0.3948, 0.9821], ["O", 0.5121, 0.3906, 0.7098], ["O", 0.5545, 0.0479, 0.479], ["Al", 0.8223, 0.0862, 0.7091], ["Zr", 0.5565, 0.1157, 0.8287], ["O", 0.8653, 0.5327, 0.6467], ["Zr", 0.2246, 0.6134, 0.8255], ["O", 0.4858, 0.7064, 0.947], ["O", 0.7616, 0.9618, 0.7409], ["O", 0.1815, 0.5727, 0.7621], ["O", 0.1171, 0.4663, 0.8443], ["Al", 0.0834, 0.0508, 0.6552], ["O", 0.7984, 0.0573, 0.65], ["O", 0.3553, 0.1611, 0.8221], ["O", 0.5668, 0.2859, 0.7909], ["O", 0.7845, 0.8032, 0.8027], ["O", 0.6468, 0.7173, 0.8699], ["O", 0.0957, 0.7989, 0.7418], ["O", 0.7871, 0.1733, 0.4885], ["O", 0.0292, 0.257, 0.9496], ["O", 0.4635, 0.7483, 0.5383], ["O", 0.3363, 0.8209, 0.6927], ["O", 0.0226, 0.6559, 0.5486], ["Al", 0.0191, 0.8046, 0.6879], ["O", 0.1604, 0.2101, 0.7784], ["O", 0.855, 0.8063, 0.6798], ["O", 0.2268, 0.7292, 0.4881], ["O", 0.6944, 0.7962, 0.485], ["O", 0.5724, 0.9223, 0.8388], ["O", 0.4808, 0.998, 0.5636], ["O", 0.4325, 0.2752, 0.961], ["O", 0.0207, 0.2877, 0.5329], ["Al", 0.3873, 0.2613, 0.9094], ["O", 0.9739, 0.8033, 0.9543], ["Zr", 0.6582, 0.7732, 0.5469], ["O", 0.242, 0.2528, 0.5647], ["O", 0.8262, 0.4154, 0.5698], ["Al", 0.5339, 0.2327, 0.737], ["Al", 0.2712, 0.8821, 0.6441], ["Zr", 0.7502, 0.7726, 0.7363], ["O", 0.2558, 0.0017, 0.5485], ["Zr", 0.7361, 0.8808, 0.6334], ["O", 0.8617, 0.9014, 0.871], ["O", 0.3843, 0.8822, 0.4554], ["O", 0.5279, 0.4877, 0.5621], ["O", 0.9988, 0.0058, 0.7959], ["Al", 0.718, 0.8513, 0.8521], ["O", 0.5824, 0.7565, 0.6167], ["Al", 0.2578, 0.843, 0.7447], ["O", 0.642, 0.3794, 0.6331], ["O", 0.136, 0.1731, 0.6889], ["O", 0.4876, 0.0667, 0.7634]]}, "structure_after_r2scan": {"lattice_angstrom": [[10.88, 0.0, 0.0], [0.0, 10.88, 0.0], [0.0, 0.0, 31.107]], "sites_fractional": [["Si", 0.9862, 0.9766, 0.4363], ["Si", 0.2749, 0.2698, 0.4354], ["Si", 0.9839, 0.466, 0.4418], ["Si", 0.2785, 0.7746, 0.4409], ["Si", 0.4836, 0.9819, 0.4379], ["Si", 0.7833, 0.2489, 0.4412], ["Si", 0.4771, 0.4761, 0.4328], ["Si", 0.7633, 0.7863, 0.4383], ["Si", 0.1232, 0.3712, 0.3941], ["Si", 0.3779, 0.1235, 0.394], ["Si", 0.1325, 0.8715, 0.3956], ["Si", 0.3729, 0.6265, 0.3941], ["Si", 0.6298, 0.3614, 0.3976], ["Si", 0.8842, 0.1214, 0.3928], ["Si", 0.6228, 0.8783, 0.3922], ["Si", 0.8707, 0.6199, 0.4018], ["Si", 0.0024, 0.2493, 0.3487], ["Si", 0.2496, 0.0003, 0.3502], ["Si", 0.9991, 0.7446, 0.3532], ["Si", 0.2463, 0.5022, 0.3502], ["Si", 0.5035, 0.2469, 0.3502], ["Si", 0.7497, 0.0029, 0.3493], ["Si", 0.4996, 0.7486, 0.3495], ["Si", 0.7499, 0.4973, 0.3531], ["Si", 0.125, 0.125, 0.306], ["Si", 0.375, 0.375, 0.306], ["Si", 0.125, 0.625, 0.306], ["Si", 0.375, 0.875, 0.306], ["Si", 0.625, 0.125, 0.306], ["Si", 0.875, 0.375, 0.306], ["Si", 0.625, 0.625, 0.306], ["Si", 0.875, 0.875, 0.306], ["Si", 0.0, 0.0, 0.2623], ["Si", 0.25, 0.25, 0.2623], ["Si", 0.0, 0.5, 0.2623], ["Si", 0.25, 0.75, 0.2623], ["Si", 0.5, 0.0, 0.2623], ["Si", 0.75, 0.25, 0.2623], ["Si", 0.5, 0.5, 0.2623], ["Si", 0.75, 0.75, 0.2623], ["Si", 0.125, 0.375, 0.2186], ["Si", 0.375, 0.125, 0.2186], ["Si", 0.125, 0.875, 0.2186], ["Si", 0.375, 0.625, 0.2186], ["Si", 0.625, 0.375, 0.2186], ["Si", 0.875, 0.125, 0.2186], ["Si", 0.625, 0.875, 0.2186], ["Si", 0.875, 0.625, 0.2186], ["Si", 0.0, 0.25, 0.1749], ["Si", 0.25, 0.0, 0.1749], ["Si", 0.0, 0.75, 0.1749], ["Si", 0.25, 0.5, 0.1749], ["Si", 0.5, 0.25, 0.1749], ["Si", 0.75, 0.0, 0.1749], ["Si", 0.5, 0.75, 0.1749], ["Si", 0.75, 0.5, 0.1749], ["Si", 0.125, 0.125, 0.1312], ["Si", 0.375, 0.375, 0.1312], ["Si", 0.125, 0.625, 0.1312], ["Si", 0.375, 0.875, 0.1312], ["Si", 0.625, 0.125, 0.1312], ["Si", 0.875, 0.375, 0.1312], ["Si", 0.625, 0.625, 0.1312], ["Si", 0.875, 0.875, 0.1312], ["Si", 0.9968, 0.0037, 0.0861], ["Si", 0.2479, 0.2525, 0.0859], ["Si", 0.0032, 0.5009, 0.0866], ["Si", 0.2493, 0.7494, 0.0889], ["Si", 0.5044, 0.9936, 0.0875], ["Si", 0.7474, 0.2533, 0.0868], ["Si", 0.4988, 0.5008, 0.0861], ["Si", 0.7484, 0.7522, 0.0853], ["Si", 0.1294, 0.3826, 0.039], ["Si", 0.3771, 0.1202, 0.047], ["Si", 0.1239, 0.8717, 0.0458], ["Si", 0.373, 0.6296, 0.0435], ["Si", 0.6226, 0.3776, 0.0412], ["Si", 0.8732, 0.1332, 0.0412], ["Si", 0.6228, 0.8715, 0.0377], ["Si", 0.8784, 0.6283, 0.0434], ["Si", 0.9725, 0.2883, 0.9983], ["Si", 0.2695, 0.977, 0.0055], ["Si", 0.0225, 0.7334, 0.9994], ["Si", 0.2359, 0.5349, 0.9954], ["Si", 0.5137, 0.2242, 0.0023], ["Si", 0.7263, 0.0279, 0.9985], ["Si", 0.4668, 0.7665, 0.9947], ["Si", 0.7663, 0.4934, 0.0001], ["Al", 0.1173, 0.1285, 0.9319], ["O", 0.6434, 0.6291, 0.7043], ["O", 0.538, 0.5507, 0.4726], ["O", 0.2396, 0.5242, 0.5466], ["O", 0.7074, 0.9463, 0.5672], ["O", 0.3241, 0.753, 0.79], ["O", 0.4204, 0.5849, 0.723], ["O", 0.3568, 0.2195, 0.7281], ["Al", 0.5892, 0.505, 0.7373], ["O", 0.0077, 0.0323, 0.9054], ["O", 0.5458, 0.4934, 0.8937], ["Zr", 0.4928, 0.4009, 0.8379], ["O", 0.5976, 0.878, 0.6843], ["Al", 0.3064, 0.1136, 0.7705], ["O", 0.1235, 0.6304, 0.9838], ["O", 0.8165, 0.5136, 0.8839], ["O", 0.7854, 0.9805, 0.9535], ["Al", 0.0347, 0.5896, 0.7349], ["Al", 0.054, 0.102, 0.7467], ["Al", 0.4836, 0.3981, 0.6511], ["Zr", 0.3722, 0.1483, 0.5872], ["O", 0.3045, 0.5125, 0.949], ["O", 0.7322, 0.605, 0.5347], ["O", 0.11, 0.8878, 0.6541], ["Al", 0.6835, 0.5787, 0.9054], ["Zr", 0.0321, 0.4383, 0.6595], ["O", 0.01, 0.104, 0.6111], ["O", 0.4258, 0.5489, 0.6383], ["O", 0.7735, 0.197, 0.5725], ["O", 0.1971, 0.0397, 0.9665], ["O", 0.8039, 0.7521, 0.5932], ["Zr", 0.3922, 0.6055, 0.5753], ["Al", 0.7675, 0.4126, 0.6646], ["Al", 0.8639, 0.3496, 0.7497], ["Zr", 0.309, 0.4456, 0.7339], ["Zr", 0.9728, 0.8103, 0.7971], ["O", 0.0815, 0.7138, 0.8328], ["O", 0.8958, 0.191, 0.7437], ["O", 0.8537, 0.3957, 0.8025], ["Zr", 0.4904, 0.7127, 0.6756], ["O", 0.2349, 0.1888, 0.898], ["O", 0.8814, 0.8748, 0.4475], ["O", 0.5372, 0.2249, 0.5692], ["Al", 0.6619, 0.3392, 0.576], ["Zr", 0.8834, 0.5849, 0.5797], ["O", 0.2127, 0.382, 0.6823], ["Al", 0.1328, 0.6203, 0.5139], ["Zr", 0.2033, 0.2759, 0.8392], ["Al", 0.2738, 0.2119, 0.6771], ["O", 0.9822, 0.4372, 0.7257], ["O", 0.0628, 0.5019, 0.4848], ["O", 0.0317, 0.0259, 0.4835], ["O", 0.0095, 0.2363, 0.8554], ["Al", 0.1365, 0.3839, 0.5543], ["O", 0.0599, 0.4505, 0.5981], ["Al", 0.8466, 0.3003, 0.5248], ["Al", 0.6221, 0.4998, 0.5146], ["O", 0.8776, 0.3635, 0.4621], ["Al", 0.4176, 0.5814, 0.9174], ["O", 0.6406, 0.1318, 0.7137], ["O", 0.6192, 0.1277, 0.9846], ["O", 0.2224, 0.2033, 0.4788], ["O", 0.5623, 0.5481, 0.7935], ["O", 0.369, 0.8788, 0.9851], ["O", 0.8818, 0.2967, 0.6548], ["O", 0.7375, 0.1108, 0.8382], ["Al", 0.9101, 0.9163, 0.9282], ["Zr", 0.5022, 0.7312, 0.8159], ["O", 0.3318, 0.4195, 0.7983], ["O", 0.0618, 0.6284, 0.6799], ["O", 0.3907, 0.2707, 0.6403], ["O", 0.3, 0.0571, 0.6437], ["O", 0.3215, 0.8004, 0.6042], ["Zr", 0.9119, 0.0776, 0.8492], ["O", 0.6756, 0.351, 0.5173], ["Al", 0.8647, 0.1672, 0.6188], ["O", 0.5176, 0.2282, 0.8762], ["O", 0.9687, 0.0026, 0.7073], ["O", 0.3733, 0.3767, 0.4511], ["Zr", 0.1267, 0.1236, 0.5238], ["O", 0.3405, 0.3783, 0.8748], ["Al", 0.3695, 0.8861, 0.557], ["O", 0.2223, 0.9884, 0.7523], ["O", 0.5625, 0.8056, 0.7595], ["O", 0.7323, 0.4112, 0.7215], ["Zr", 0.6359, 0.0923, 0.5341], ["Zr", 0.9339, 0.4135, 0.8559], ["Al", 0.5894, 0.9719, 0.7331], ["O", 0.3751, 0.6339, 0.8612], ["O", 0.7089, 0.5684, 0.9601], ["O", 0.9055, 0.6709, 0.7537], ["O", 0.8666, 0.3887, 0.9838], ["O", 0.5043, 0.3799, 0.7098], ["O", 0.5485, 0.0428, 0.4808], ["Al", 0.8106, 0.0779, 0.7114], ["Zr", 0.5517, 0.1065, 0.8296], ["O", 0.8621, 0.5313, 0.6458], ["Zr", 0.2225, 0.6004, 0.824], ["O", 0.4849, 0.699, 0.9478], ["O", 0.7513, 0.9521, 0.7429], ["O", 0.1759, 0.5593, 0.7602], ["O", 0.1137, 0.4563, 0.8436], ["Al", 0.0571, 0.0439, 0.6601], ["O", 0.7903, 0.0528, 0.6518], ["O", 0.3503, 0.1549, 0.8228], ["O", 0.5609, 0.2756, 0.7911], ["O", 0.7861, 0.7918, 0.8031], ["O", 0.6436, 0.7047, 0.8692], ["O", 0.0927, 0.7879, 0.7405], ["O", 0.781, 0.1721, 0.4884], ["O", 0.029, 0.2457, 0.9524], ["O", 0.4584, 0.7523, 0.5398], ["O", 0.333, 0.8191, 0.6939], ["O", 0.0194, 0.6624, 0.5497], ["Al", 0.0163, 0.7909, 0.6867], ["O", 0.1544, 0.2003, 0.7798], ["O", 0.8518, 0.8005, 0.6796], ["O", 0.2206, 0.7262, 0.4865], ["O", 0.691, 0.7944, 0.4846], ["O", 0.5704, 0.9111, 0.8389], ["O", 0.48, 0.0009, 0.567], ["O", 0.4331, 0.2694, 0.9614], ["O", 0.0145, 0.2806, 0.533], ["Al", 0.3832, 0.2567, 0.9104], ["O", 0.9719, 0.7962, 0.9555], ["Zr", 0.6555, 0.7708, 0.5453], ["O", 0.2356, 0.2575, 0.5651], ["O", 0.8229, 0.412, 0.5695], ["Al", 0.5263, 0.2235, 0.7374], ["Al", 0.2703, 0.8935, 0.6469], ["Zr", 0.746, 0.7642, 0.736], ["O", 0.2559, 0.0072, 0.5519], ["Zr", 0.7284, 0.8749, 0.6329], ["O", 0.8545, 0.8948, 0.8731], ["O", 0.3809, 0.8804, 0.456], ["O", 0.5253, 0.4922, 0.5615], ["O", 0.9937, 0.999, 0.7975], ["Al", 0.7159, 0.8396, 0.8521], ["O", 0.5775, 0.7485, 0.6176], ["Al", 0.2538, 0.8327, 0.7455], ["O", 0.6366, 0.3806, 0.6325], ["O", 0.1285, 0.1559, 0.6929], ["O", 0.4806, 0.0543, 0.7652]]}, "definitions": "The barrier for holes is the channel's valence edge less the insulator's, and that for electrons is the insulator's conduction edge less the channel's. By our own rule, the glass's valence edge passes over one filled level for every 20 anions, which in oxides usually puts it 0.2 to 0.7 eV under the highest, and with nitrogen can put it further. Its conduction edge passes over up to as many empty levels that are spread over fewer than ten atoms.", "run_times": ["r²SCAN and HSE06 on the channel's crystal in our DFT code (8 atoms): 26 s on 16 vCPUs (Intel Xeon).", "melt, quench and vibrations of the glass with PET-MAD, 6 runs (108 atoms): 985 to 3,198 s each on 4 vCPUs (AMD EPYC, Intel Xeon).", "r²SCAN relaxation of the glass in our DFT code, 6 runs (108 atoms): 69 to 282 s each on 16 vCPUs (AMD EPYC, Intel Xeon).", "levels of the glass in our DFT code, once with HSE06 and twice with dielectric-dependent PBE0, 6 runs (108 atoms): 236 to 320 s each on 16 vCPUs (AMD EPYC).", "melt and quench of the insulator on the channel with PET-MAD, 10 runs (231 atoms): 804 to 1,503 s each on 16 vCPUs (AMD EPYC, Intel Xeon).", "r²SCAN relaxation of the stack in our DFT code, 10 runs (231 atoms): 102 to 413 s each on 16 vCPUs (AMD EPYC, Intel Xeon)."]}